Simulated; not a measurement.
{"formula": "Co2Pd3", "space_group": "R-3m", "property": "plasma frequency and Fermi velocity", "method": {"name": "r²SCAN", "program": "The DFT code and BoltzTraP2 26.3.1", "known_error": "In our tests on 28 metals, its plasma frequencies missed the measured ones by 13% in the median and were mostly too high, most of all in the magnets Fe and FeSn, at 1.7 and 2.6 times the measured."}, "notes": ["BoltzTraP2 interpolated the bands from 786 irreducible k-points. The sums over the Fermi surface are at 300 K, without spin–orbit coupling. The plasma frequency is Drude's, unscreened. All electrons are taken to have one mean free path λ, which isn't calculated. Correlations that make electrons heavier are left out.", "These are the figures of the magnetic order that is given, and can change much with that order.", "The remaining notes are on the crystal's structure and ground state.", "r²SCAN puts the magnetic metals Cr, Fe and Co too low in energy beside many of their compounds, so one that has been made can seem unstable, most of all where that element is among its competing phases.", "r²SCAN can give a metal moments that are too large, or that the real one lacks, and can choose the wrong order."], "structure": {"cell": {"a": 2.692, "c": 32.246}, "sites": [["Co", "6c", 0, 0, 0.1959], ["Pd", "3a", 0, 0, 0], ["Pd", "6c", 0, 0, 0.406]], "relaxed_in": "r²SCAN", "starting_structure": "a calculated one from the Alexandria database"}, "values": {"plasma_frequency_eV": 6.16, "rms_fermi_velocity_1e5_m_per_s": 4.42, "resistivity_times_mean_free_path_1e-16_ohm_m2": 7.35, "lowest_plasma_frequency_eV": 5.07, "highest_plasma_frequency_eV": 6.64, "resistivity_times_mean_free_path_along_best_axis_1e-16_ohm_m2": 6.0, "resistivity_times_mean_free_path_along_worst_axis_1e-16_ohm_m2": 13.3, "spin_polarisation_of_current_percent": 22}, "ground_state": {"method": "r²SCAN", "program": "dft", "energy_above_hull_meV_per_atom": 74, "magnetic_order": "ferromagnetic"}, "notes_on_the_results": {"notes": ["The plasma frequency is 6.64 eV in the ab plane and 5.07 along c, with a root mean square of 6.16.", "The resistivity times λ is 6.00 × 10⁻¹⁶ Ω m² in the ab plane and 13.3 along c, with a harmonic mean of 7.35.", "The mean plasma frequency is 4.82 eV for the majority spin and 3.84 eV for the minority spin, which add in squares. In these sums the two spins have 0.17 and 0.83 states per eV and atom, with root-mean-square velocities of 8.40 and 3.02 × 10⁵ m/s. With one relaxation time, the current's spin polarisation is 22%, in favour of the majority spin."]}, "run_times": {"this_property": ["r²SCAN single point with band energies, 6 runs (5 atoms, 1,568 k-points, spin-polarised): from 14 s (bands at 132 k-points) to 17 s (bands at 393 k-points) on 16 vCPUs (AMD EPYC), summing to 95 s.", "BoltzTraP2, band interpolation and Boltzmann transport, 3 runs (5 atoms, 18 bands): from 30 s (132 irreducible k-points) to 44 s (786 irreducible k-points) on 4 vCPUs (AMD EPYC), summing to 1.8 min.", "Together these used 33 vCPU-minutes."]}}